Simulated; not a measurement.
{"formula": "Cs3NaTh2S6", "space_group": "C2/m", "property": "band gap", "method": {"name": "HSE06, without phonons or spin–orbit coupling, but for the values that name the coupling", "program": "dft", "known_error": "In our tests on 150 semiconductors to which it gave 1 to 4 eV, HSE06 missed the measured gap by 0.3 eV on average, and was up to about 1 eV too narrow in ionic ones."}, "notes": ["The change that spin–orbit coupling makes to the gap is from HSE06 made self-consistent with it.", "Coordinates of k are in the reciprocal axes of the conventional cell."], "structure": {"cell": {"a": 7.321, "b": 12.69, "c": 8.373, "beta": 106.66}, "sites": [["Cs", "2a", 0, 0, 0], ["Cs", "4g", 0, 0.3442, 0], ["Na", "2d", 0, 0.5, 0.5], ["Th", "4h", 0, 0.1673, 0.5], ["S", "4i", 0.2068, 0, 0.6841], ["S", "8j", 0.2425, 0.3207, 0.6911]], "relaxed_in": "r²SCAN+rVV10", "starting_structure": "a calculated one from the Alexandria database"}, "values": {"band_gap_eV": 3.69, "gap_type": "indirect", "valence_top_at": "zone-boundary point k = (0.5, 0.5, 0)", "conduction_bottom_at": "zone-boundary point k = (0.5, 0.5, −0.5)", "least_direct_gap_eV": 3.73, "least_direct_gap_at": "zone-boundary point k = (0, 1, 0)", "band_gap_with_spin_orbit_eV": 3.65, "least_direct_gap_with_spin_orbit_eV": 3.7}, "ground_state": {"method": "r²SCAN+rVV10", "program": "dft", "energy_above_hull_meV_per_atom": 0, "band_gap_eV": 3.09, "band_gap_with_spin_orbit_eV": 3.06, "magnetic_order": "none"}, "run_times": {"this_property": ["HSE06 single point with band energies, 2 runs (12 atoms): 9 s (12 k-points, bands at 2 k-points) and 15 s (18 k-points, bands at 6 k-points) on 16 vCPUs.", "HSE06+SOC single point with band energies (12 atoms, 12 k-points, bands at 2 k-points): 41 s on 16 vCPUs (AMD EPYC).", "Together these used 17 vCPU-minutes."]}}